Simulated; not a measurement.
{"formula": "Na4Ce3PaSe8", "space_group": "R-3m", "property": "Bader charges", "method": {"name": "r²SCAN+rVV10, with Bader's analysis of the density", "program": "our DFT code", "known_error": "In our tests on over 100 crystals, our DFT code's and VASP's mean charges of an element differed by 0.01 e in the median, and by about 0.3 e at most, in perchlorates, where our DFT code's match a calculation with all the electrons."}, "notes": ["A Bader charge is not an oxidation state: in a salt it's usually smaller, and in an alloy it also counts how the atoms share the space.", "Our own script averages the atoms' charges, and gives any maximum of the density on a bond between two like atoms of a non-metal or metalloid to those atoms.", "Electrons between the atoms, as in an electride, count as an atom's unless the density has a maximum there.", "The values leave out spin–orbit coupling.", "The remaining notes are on the crystal's structure and ground state.", "Few compounds of Pa have been made, so a missing competing phase is likelier than usual.", "r²SCAN leaves the 4f electron of trivalent Ce at the Fermi level, which can make an insulator a metal. A partly filled 4f shell has several states in r²SCAN, and a calculation can end in one that is up to 0.1 eV per atom above the lowest.", "A partly filled 5f shell has several states in r²SCAN, and a calculation can end in one that is up to 0.1 eV per atom above the lowest, with another gap and another ranking of the magnetic orders.", "r²SCAN+rVV10 can give a metal moments that are too large, or that the real one lacks, and can choose the wrong order."], "caution": "The crystal's structure or ground state is in some doubt; see the notes after the results.", "structure": {"cell": {"a": 8.543, "c": 20.585}, "sites": [["Na", "3a", 0, 0, 0], ["Na", "9e", 0.5, 0, 0], ["Ce", "9d", 0.5, 0, 0.5], ["Pa", "3b", 0, 0, 0.5], ["Se", "6c", 0, 0, 0.2475], ["Se", "18h", 0.163, 0.837, 0.5802]], "relaxed_in": "r²SCAN+rVV10", "starting_structure": "a calculated one from the Alexandria database"}, "values": {"mean_charges_e": {"Na": 0.86, "Ce": 1.76, "Pa": 2.01, "Se": -1.34}, "mean_basin_volumes_Å3": {"Na": 9.7, "Ce": 21.5, "Pa": 22.4, "Se": 38.5}}, "ground_state": {"method": "r²SCAN+rVV10", "program": "our DFT code", "energy_above_hull_meV_per_atom": 19, "magnetic_order": "ferromagnetic"}, "notes_on_the_results": {"notes": ["The remaining notes are on the crystal's structure and ground state.", "The ground state's moments on protactinium are the spins alone, without the orbital moments that spin–orbit coupling brings. The real moments on protactinium, and their order, may be quite different, or they may vanish.", "The ground state's Fermi level lies about 0.4 eV above a gap of about 0.3 eV, with 2 electrons between them for every 16 atoms. r²SCAN puts the filled 5f levels of protactinium too high and the empty ones too low, which can close a gap, and then makes its magnetic order unreliable."]}, "run_times": {"this_property": ["Our DFT code, r²SCAN+rVV10 single point with Bader charges (16 atoms, 8×8×8 k-mesh, spin-polarised): 26 min on 16 vCPUs (Intel Xeon)."]}}